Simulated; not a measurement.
{"series": "Mn on C in 4H-SiC", "what_changes": "the dopant's concentration, and with it the shape of its ordered array", "about": "These values are gathered from the members' own records, and the series may have further members that aren't given here. A pair of members is compared in the methods that have both. The methods disagree on it if two put it in opposite orders, each by more than any stated margin, and it's otherwise too close to tell if one is within that margin. Signs are counted likewise. A percentage is null where the mean size is within the margin. Agreement between methods doesn't show that they're right.", "quantities": [{"quantity": "free electrons for each dopant, with holes negative", "methods_and_checks": ["Plane-wave PAW calculations in VASP 6.6.1 (our patched build) of ordered supercells with the undoped lattice, on r²SCAN's structures (with rVV10 in a layered host), with no spin–orbit coupling. Our own script unfolds their bands onto the host's."], "members": [{"member": "1.56% of the C sites (7.6×10²⁰ cm⁻³)", "note": "It takes the site C 2b, beside 4 Si (hexagonal). It lowers its site's symmetry to the point group m. Another site or form lies close, and the other methods might prefer it. In r²SCAN, TASK and LAK it has a moment. In r²SCAN and LAK a band edge isn't well defined. In TASK other states lie between the host's edges, so the cell's own gap is narrower.", "r²SCAN": 0.0, "TASK": 0.0, "LAK": 0.0}, {"member": "2.78% of the C sites (1.3×10²¹ cm⁻³)", "note": "It takes the site C 2b, beside 4 Si (hexagonal). It lowers its site's symmetry to the point group m. Another site or form lies close, and the other methods might prefer it. In HSE06, r²SCAN, TASK and LAK it has a moment. In HSE06 and TASK a band edge isn't well defined. In r²SCAN and LAK other states lie between the host's edges, so the cell's own gap is narrower.", "HSE06": 0.0, "r²SCAN": 0.0, "TASK": 0.0, "LAK": 0.0}, {"member": "6.25% of the C sites (3.0×10²¹ cm⁻³)", "note": "It takes the site C 2b, beside 4 Si (hexagonal). It lowers its site's symmetry to the point group m. Another site or form lies close, and the other methods might prefer it. In r²SCAN, TASK and LAK it has a moment. In r²SCAN, TASK and LAK a band edge isn't well defined.", "r²SCAN": 0.0, "TASK": 0.0, "LAK": 0.0}], "agreement": {"margin": 0.15, "all methods": {"on_each_member's_sign": {"agree": 0, "disagree": 0, "too_close_to_tell": 3}, "on_each_pair's_order": {"agree": 0, "disagree": 0, "too_close_to_tell": 3}}, "TASK against r²SCAN": {"on_each_member's_sign": {"agree": 0, "disagree": 0, "too_close_to_tell": 3}, "on_each_pair's_order": {"agree": 0, "disagree": 0, "too_close_to_tell": 3}, "mean_difference": 0.0, "mean_absolute_difference_as_percent_of_the_mean_size": null, "mean_absolute_difference_in_changes_between_members_as_percent_of_their_mean_size": null}, "LAK against r²SCAN": {"on_each_member's_sign": {"agree": 0, "disagree": 0, "too_close_to_tell": 3}, "on_each_pair's_order": {"agree": 0, "disagree": 0, "too_close_to_tell": 3}, "mean_difference": 0.0, "mean_absolute_difference_as_percent_of_the_mean_size": null, "mean_absolute_difference_in_changes_between_members_as_percent_of_their_mean_size": null}}}, {"quantity": "the gap between the cell's own filled and empty bands, at the undoped lattice, in eV", "methods_and_checks": ["Plane-wave PAW calculations in VASP 6.6.1 (our patched build) of ordered supercells with the undoped lattice, on r²SCAN's structures (with rVV10 in a layered host), with no spin–orbit coupling. Our own script unfolds their bands onto the host's. It's over the k-points that were run, and counts the dopant's own bands. It's negative where they overlap, and isn't given where the carriers are clearly free or a band is partly filled."], "members": [{"member": "1.56% of the C sites (7.6×10²⁰ cm⁻³)", "note": "It takes the site C 2b, beside 4 Si (hexagonal). It lowers its site's symmetry to the point group m. Another site or form lies close, and the other methods might prefer it. In r²SCAN, TASK and LAK it has a moment. In r²SCAN and LAK a band edge isn't well defined. In TASK other states lie between the host's edges, so the cell's own gap is narrower.", "r²SCAN": 0.93, "TASK": 0.938, "LAK": 1.109}, {"member": "2.78% of the C sites (1.3×10²¹ cm⁻³)", "note": "It takes the site C 2b, beside 4 Si (hexagonal). It lowers its site's symmetry to the point group m. Another site or form lies close, and the other methods might prefer it. In HSE06, r²SCAN, TASK and LAK it has a moment. In HSE06 and TASK a band edge isn't well defined. In r²SCAN and LAK other states lie between the host's edges, so the cell's own gap is narrower.", "HSE06": 1.567, "r²SCAN": 0.905, "TASK": 0.893, "LAK": 1.076}, {"member": "6.25% of the C sites (3.0×10²¹ cm⁻³)", "note": "It takes the site C 2b, beside 4 Si (hexagonal). It lowers its site's symmetry to the point group m. Another site or form lies close, and the other methods might prefer it. In r²SCAN, TASK and LAK it has a moment. In r²SCAN, TASK and LAK a band edge isn't well defined.", "r²SCAN": 0.252, "TASK": 0.192, "LAK": 0.377}], "agreement": {"margin": 0.01, "all methods": {"on_each_member's_sign": {"agree": 3, "disagree": 0}, "on_each_pair's_order": {"agree": 3, "disagree": 0}}, "TASK against r²SCAN": {"on_each_member's_sign": {"agree": 3, "disagree": 0}, "on_each_pair's_order": {"agree": 3, "disagree": 0}, "mean_difference": -0.0213, "mean_absolute_difference_as_percent_of_the_mean_size": 3.8, "mean_absolute_difference_in_changes_between_members_as_percent_of_their_mean_size": 10.0}, "LAK against r²SCAN": {"on_each_member's_sign": {"agree": 3, "disagree": 0}, "on_each_pair's_order": {"agree": 3, "disagree": 0}, "mean_difference": 0.158, "mean_absolute_difference_as_percent_of_the_mean_size": 22.8, "mean_absolute_difference_in_changes_between_members_as_percent_of_their_mean_size": 8.0}}}, {"quantity": "the change in the gap between the host's band edges, at the undoped lattice, in eV", "methods_and_checks": ["Plane-wave PAW calculations in VASP 6.6.1 (our patched build) of ordered supercells with the undoped lattice, on r²SCAN's structures (with rVV10 in a layered host), with no spin–orbit coupling. Our own script unfolds their bands onto the host's. None of these functionals has the carriers' dynamical screening, which narrows a real doped crystal's gap, and only the hybrid has part of their exchange. The gap's narrowing by carriers missed our check: for Si in β-Ga₂O₃ and Zn in GaAs, HSE06 gave only about 12% of that inferred from measurements, and the meta-GGAs about 5%. For 11 isovalent dopants in tetrahedral hosts and In₂O₃, HSE06's change of gap, with the lattice free, always had the measured sign, and a median error of 0.02 eV, or 18% (15 to 34% in the meta-GGAs). It missed our check on the differences between one host's dopants. The array's shape matters. For 147 dopants in two shapes of cell, scaled to one concentration, r²SCAN's change of gap differed by a median of 0.012 eV (28% of it), and for one in ten by over 0.04 eV, or more than its own size. The edges are the host's own, at Γ and at M, and each is the mean of any states that the dopant splits, at one k-point of the cell. Its own states, a split-off one or another valley may lie further into the gap."], "members": [{"member": "1.56% of the C sites (7.6×10²⁰ cm⁻³)", "note": "It takes the site C 2b, beside 4 Si (hexagonal). It lowers its site's symmetry to the point group m. Another site or form lies close, and the other methods might prefer it. In r²SCAN, TASK and LAK it has a moment. In r²SCAN and LAK a band edge isn't well defined. In TASK other states lie between the host's edges, so the cell's own gap is narrower.", "TASK": -0.003}, {"member": "2.78% of the C sites (1.3×10²¹ cm⁻³)", "note": "It takes the site C 2b, beside 4 Si (hexagonal). It lowers its site's symmetry to the point group m. Another site or form lies close, and the other methods might prefer it. In HSE06, r²SCAN, TASK and LAK it has a moment. In HSE06 and TASK a band edge isn't well defined. In r²SCAN and LAK other states lie between the host's edges, so the cell's own gap is narrower.", "r²SCAN": -0.03, "LAK": -0.112}, {"member": "6.25% of the C sites (3.0×10²¹ cm⁻³)", "note": "It takes the site C 2b, beside 4 Si (hexagonal). It lowers its site's symmetry to the point group m. Another site or form lies close, and the other methods might prefer it. In r²SCAN, TASK and LAK it has a moment. In r²SCAN, TASK and LAK a band edge isn't well defined."}]}, {"quantity": "the change in the gap once the lattice is free, in eV", "methods_and_checks": ["Plane-wave PAW calculations in VASP 6.6.1 (our patched build) of ordered supercells with the undoped lattice, on r²SCAN's structures (with rVV10 in a layered host), with no spin–orbit coupling. Our own script unfolds their bands onto the host's. None of these functionals has the carriers' dynamical screening, which narrows a real doped crystal's gap, and only the hybrid has part of their exchange. The gap's narrowing by carriers missed our check: for Si in β-Ga₂O₃ and Zn in GaAs, HSE06 gave only about 12% of that inferred from measurements, and the meta-GGAs about 5%. For 11 isovalent dopants in tetrahedral hosts and In₂O₃, HSE06's change of gap, with the lattice free, always had the measured sign, and a median error of 0.02 eV, or 18% (15 to 34% in the meta-GGAs). It missed our check on the differences between one host's dopants. The array's shape matters. For 147 dopants in two shapes of cell, scaled to one concentration, r²SCAN's change of gap differed by a median of 0.012 eV (28% of it), and for one in ten by over 0.04 eV, or more than its own size. The edges are the host's own, at Γ and at M, and each is the mean of any states that the dopant splits, at one k-point of the cell. Its own states, a split-off one or another valley may lie further into the gap. To that is added the undoped host's change of gap, in r²SCAN, under the strain that would free the doped cell."], "members": [{"member": "1.56% of the C sites (7.6×10²⁰ cm⁻³)", "note": "It takes the site C 2b, beside 4 Si (hexagonal). It lowers its site's symmetry to the point group m. Another site or form lies close, and the other methods might prefer it. In r²SCAN, TASK and LAK it has a moment. In r²SCAN and LAK a band edge isn't well defined. In TASK other states lie between the host's edges, so the cell's own gap is narrower.", "TASK": -0.02}, {"member": "2.78% of the C sites (1.3×10²¹ cm⁻³)", "note": "It takes the site C 2b, beside 4 Si (hexagonal). It lowers its site's symmetry to the point group m. Another site or form lies close, and the other methods might prefer it. In HSE06, r²SCAN, TASK and LAK it has a moment. In HSE06 and TASK a band edge isn't well defined. In r²SCAN and LAK other states lie between the host's edges, so the cell's own gap is narrower.", "r²SCAN": -0.06, "LAK": -0.141}, {"member": "6.25% of the C sites (3.0×10²¹ cm⁻³)", "note": "It takes the site C 2b, beside 4 Si (hexagonal). It lowers its site's symmetry to the point group m. Another site or form lies close, and the other methods might prefer it. In r²SCAN, TASK and LAK it has a moment. In r²SCAN, TASK and LAK a band edge isn't well defined."}]}, {"quantity": "the lattice's mean linear strain over the dopants' density, in Å³", "methods_and_checks": ["r²SCAN in VASP 6.6.1 (our patched build): the stress of an ordered supercell, relaxed at the undoped lattice, over the host's stiffness. Against measured lattices, for 17 dopants in Si, Ge, diamond, GaAs, GaSb and two oxides, the median error in the strain over the dopants' density was 0.25 Å³, or 9%, with every sign right, which passed our check. In those oxides, Nb's in SrTiO₃ was 1% too large, and Sn's in In₂O₃ 37% too small. It has no layered host."], "members": [{"member": "1.56% of the C sites (7.6×10²⁰ cm⁻³)", "note": "It takes the site C 2b, beside 4 Si (hexagonal). It lowers its site's symmetry to the point group m. Another site or form lies close, and the other methods might prefer it. In r²SCAN, TASK and LAK it has a moment. In r²SCAN and LAK a band edge isn't well defined. In TASK other states lie between the host's edges, so the cell's own gap is narrower.", "r²SCAN": 2.4}, {"member": "2.78% of the C sites (1.3×10²¹ cm⁻³)", "note": "It takes the site C 2b, beside 4 Si (hexagonal). It lowers its site's symmetry to the point group m. Another site or form lies close, and the other methods might prefer it. In HSE06, r²SCAN, TASK and LAK it has a moment. In HSE06 and TASK a band edge isn't well defined. In r²SCAN and LAK other states lie between the host's edges, so the cell's own gap is narrower.", "r²SCAN": 2.43}, {"member": "6.25% of the C sites (3.0×10²¹ cm⁻³)", "note": "It takes the site C 2b, beside 4 Si (hexagonal). It lowers its site's symmetry to the point group m. Another site or form lies close, and the other methods might prefer it. In r²SCAN, TASK and LAK it has a moment. In r²SCAN, TASK and LAK a band edge isn't well defined.", "r²SCAN": 2.5}]}]}